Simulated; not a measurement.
{"molecule": "YCl2(OSiMe3)", "what": "The cross section and rate for the ionisation of dichloro(trimethylsiloxo)yttrium by electrons, with its polarisability, in the gas", "formula": "C3H9Cl2OSiY", "ligands": {"OSiMe3": "trimethylsiloxo"}, "about": "Each species is calculated as one molecule in vacuum, in its lowest form found. Molecules are chosen to fill series, and some have never been made.", "series": ["The ions of MCl2(OSiMe3), in the gas", "The ions of YCl2X, in the gas"], "method": {"structure": "The lowest form found of the neutral, a singlet, from starts that the learned potential OrbMol-v2 proposed. It was relaxed in ωB97X-D3(BJ), in PySCF.", "cross_section": "The binary-encounter-Bethe (BEB) model of Kim and Rudd (Phys. Rev. A 50, 3954), a formula with no fitted constant, on the binding and kinetic energies of Hartree–Fock orbitals from PySCF 2.15.1. Those are in def2-TZVP. The level with the largest share (95%) of the orbital that ωB97X-D3(BJ)'s ion lacks is moved to ωB97M-V's vertical ionisation energy, as is any that lies above that, and the others keep Hartree–Fock's energies, which are often too deep. The rates depend strongly on those levels, so they're rougher than the peak. It's the total over all the ions that a collision gives, but leaves out excitation followed by autoionisation. Orbitals of like energies are listed together. Atoms beyond Ne have that basis uncontracted, and SBKJC core potentials, after Huo and Kim (Chem. Phys. Lett. 319, 576). Ionisation from those cores is left out.", "on_G₀W₀'s_levels": "The same sum, on ωB97X-D3(BJ)'s orbitals in that basis, with their binding energies from PySCF's G₀W₀ (density-fitted, by analytic continuation), and with no level moved. Each estimates a band of the photoelectron spectrum, without spin–orbit coupling, though beyond about 20 eV a real band often breaks up into satellites. Levels that DFT puts deeper than 40 eV only keep DFT's energies, and are marked so. A level's make-up is Löwdin's, in the free atoms' orbitals.", "dipole_and_polarisability": "ωB97M-V without its VV10 term, in PySCF, with all electrons in x2c-TZVPPall and diffuse functions. The polarisability is the electronic part alone, from the dipole in small static fields."}, "checks_against_measurements": ["On 1 measured peak cross section of a transition metal's compound, BEB on Hartree–Fock's levels is off by 0.30 Å² (2.0%), but that is too few to judge. BEB on G₀W₀'s levels is off by 9.7%.", "The rates, and the cross sections away from the peak, aren't checked.", "On 23 measured first photoelectron bands of transition metals' compounds (mostly closed shells), G₀W₀ is off by a mean of 0.25 eV (2.6%) and at most 0.7 eV, which passes the limit of 5% that was set beforehand. Their deeper levels aren't checked.", "On 16 measured polarisabilities (of hydrides, halides, three metallocenes and OsO4), ωB97M-V is off by a mean of 0.31 Å³ (3.6%), which passes the limit of 6% that was set beforehand, as do its trends. It had no case like this one, so this counts as unchecked."], "vertical_ionisation_energy_eV": {"ωB97M-V": 10.22, "PBE0-D3(BJ)": 9.78, "r²SCAN-D4": 9.41, "B2GP-PLYP-D3(BJ)": 10.17, "CCSD(T)": 10.39}, "Hartree–Fock_orbitals_[binding_eV,kinetic_eV,electrons]": [[11.5, 34.2, 4, "moved to the ionisation energy"], [12.1, 22.4, 6], [12.3, 21.6, 2], [12.7, 26.4, 2], [13.2, 24.0, 2], [13.9, 42.3, 4], [14.3, 36.9, 2], [14.5, 26.6, 2], [15.0, 28.2, 4], [15.6, 26.5, 6], [18.0, 40.0, 2], [25.2, 33.0, 4], [26.2, 30.0, 2], [28.2, 16.1, 4], [33.5, 65.1, 2], [36.9, 35.6, 4], [38.0, 43.4, 2], [62.0, 24.3, 2], [304.8, 435.9, 6], [558.7, 794.4, 2]], "BEB_cross_section_Å²": {"12 eV": 0.437, "15 eV": 2.78, "20 eV": 8.38, "30 eV": 15.8, "50 eV": 21.8, "70 eV": 23.1, "100 eV": 22.4, "200 eV": 17.6, "500 eV": 10.3, "1000 eV": 6.2}, "its_peak": {"eV": 73, "Å²": 23.1}, "BEB_rate_coefficient_for_Maxwellian_electrons_m³_per_s": {"kT = 2 eV": {"value": 4.2e-16, "with_the_methods'_highest_and_lowest_ionisation_energies": [4e-16, 5.5e-16]}, "kT = 3 eV": {"value": 3.9e-15, "with_the_methods'_highest_and_lowest_ionisation_energies": [3.8e-15, 4.6e-15]}, "kT = 5 eV": {"value": 2.9e-14, "with_the_methods'_highest_and_lowest_ionisation_energies": [2.8e-14, 3.1e-14]}, "kT = 10 eV": {"value": 1.6e-13, "with_the_methods'_highest_and_lowest_ionisation_energies": [1.6e-13, 1.6e-13]}}, "on_G₀W₀'s_levels": {"G₀W₀_levels_[binding_eV,kinetic_eV,electrons,make-up]": [[10.6, 37.4, 4, "54% C 2p, 21% O 2p"], [11.5, 22.9, 6, "93% Cl 3p"], [11.6, 21.8, 2, "88% Cl 3p"], [11.8, 27.7, 2, "74% Cl 3p"], [12.4, 24.3, 2, "85% Cl 3p"], [12.6, 42.7, 4, "50% O 2p"], [13.1, 40.6, 2, "37% C 2p, 33% O 2p"], [13.7, 27.3, 2, "58% C 2p, 40% H 1s"], [14.1, 27.7, 4, "55% C 2p, 34% H 1s"], [14.6, 25.7, 6, "54% C 2p, 29% H 1s"], [16.2, 37.0, 2, "36% O 2p, 29% C 2p"], [22.2, 33.8, 4, "52% C 2s, 37% H 1s"], [23.0, 30.8, 2, "49% C 2s, 33% H 1s"], [23.7, 16.0, 4, "90% Cl 3s"], [28.6, 70.8, 2, "66% O 2s"], [33.7, 36.5, 6, "93% Y 4p"], [54.9, 24.5, 2, "98% Y 4s", "DFT's"], [279.0, 435.5, 6, "99% C 1s", "DFT's"], [522.4, 793.8, 2, "100% O 1s", "DFT's"]], "BEB_cross_section_Å²": {"12 eV": 0.524, "15 eV": 3.74, "20 eV": 9.99, "30 eV": 18.1, "50 eV": 24.5, "70 eV": 25.7, "100 eV": 24.7, "200 eV": 19.3, "500 eV": 11.2, "1000 eV": 6.72}, "its_peak": {"eV": 70, "Å²": 25.7}, "BEB_rate_coefficient_for_Maxwellian_electrons_m³_per_s": {"kT = 2 eV": 5.1e-16, "kT = 3 eV": 4.8e-15, "kT = 5 eV": 3.4e-14, "kT = 10 eV": 1.8e-13}, "agreement": "Its first level, at 10.60 eV, is 4% above ωB97M-V's vertical ionisation energy. Its peak is 11% above that on Hartree–Fock's levels, and its rate at kT = 3 eV is 23% above theirs."}, "in_ωB97M-V": {"dipole_moment_D": 2.65, "mean_polarisability_Å³": 19.3}, "atoms_in_ωB97X-D3(BJ)_Å": "Y 0.000 0.000 0.000; Cl -0.175 2.360 0.682; Cl 1.804 -1.507 0.737; C -2.827 -3.111 -1.893; Si -2.549 -1.302 -2.261; C -4.129 -0.340 -2.006; C -1.938 -1.086 -4.014; O -1.398 -0.722 -1.227; H -1.896 -3.688 -2.020; H -3.586 -3.540 -2.569; H -3.179 -3.257 -0.859; H -4.922 -0.695 -2.684; H -4.497 -0.447 -0.972; H -3.974 0.734 -2.200; H -1.759 -0.023 -4.243; H -2.677 -1.465 -4.738; H -0.996 -1.635 -4.176", "run_times": ["ωB97X-D3(BJ) relaxations of a neutral species, with its vibrations, and its single points in four functionals and with spin–orbit coupling, and its ions at that structure, its Hartree–Fock orbitals and its dipole in small fields, in PySCF (17 atoms): 1,088 s on 8 vCPUs (Intel Xeon).", "ωB97X-D3(BJ) single points of a neutral and its cation, with the neutral's Hartree–Fock orbitals and G0W0 levels, in PySCF (17 atoms): 262 s on 8 vCPUs (AMD EPYC)."]}